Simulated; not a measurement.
{"formula": "ScMn4Ge6", "space_group": "I-42m", "property": "relaxed structure and formation energy", "method": {"name": "r²SCAN", "program": "dft", "known_error": "On magnetic metals in our tests, it missed measured formation enthalpies by 0.08 eV per atom and volumes by 2% on average. Its competing phases and elements may have used any of our builds. Put on one zero, their energies agreed within 0.13 meV per atom in nine of ten, but about one magnetic run in fifty ended in another state."}, "notes": ["A learned potential took the relaxation's first steps, and DFT finished it. No distortion of lower symmetry was looked for, except any that an order of spins or orbitals brings, so the crystal may be unstable against one.", "The hull is built from a list of measured and predicted phases of these elements, in the same method. Most of those were relaxed by a learned potential and then loosely by DFT, which in a few left the potential's cell as it was.", "In our tests the cohesive energies of 22 transition metals missed by 0.4 eV per atom on average, and a compound carries its elements' errors in proportion.", "The states at the Fermi level are averaged over about 0.1 eV.", "A label such as Ge1 counts that element's sites, in the structure's order.", "The formation energy is relative to hcp Sc (ferromagnetic in r²SCAN, unlike the real metal; the moments lower that metal by about 40 meV per Sc atom), antiferromagnetic δ-Mn (lower in r²SCAN than its usual form) and diamond Ge.", "Our list of phases has no other structure of this formula, so none was compared.", "r²SCAN can give a metal moments that are too large, or that the real one lacks, and can choose the wrong order."], "caution": "Some of these results are doubtful; see the notes after them.", "values": {"formation_energy_eV_per_atom": -0.066, "energy_above_hull_meV_per_atom": 219, "cohesive_energy_eV_per_atom": 3.72, "band_gap_eV": 0.0, "states_at_fermi_level_per_eV_per_atom": 0.27, "unenhanced_sommerfeld_coefficient_mJ_per_K2_per_mol_of_atoms": 0.65, "density_g_per_cm3": 6.55, "volume_Å3_per_atom": 16.15, "magnetic_order": "antiferromagnetic", "kind_of_order_is_decided_in_this_method": true, "net_moment_μB_per_formula_unit": 0.0, "dimensions_of_bonding": 3, "is_polar": false, "nearest_neighbours_Å": {"Mn–Ge": 2.34, "Sc–Mn": 3.08}, "neighbours": {"Sc": "4 Mn at 3.08 Å and 12 Ge (4 at 3.09, 4 at 3.17 and 4 at 3.34 Å)", "Mn": "6 Ge at 2.34 to 2.51 Å, 3 Mn (2 at 2.49 and 1 at 2.96 Å) and 1 Sc at 3.08 Å", "Ge1": "4 Mn at 2.46 Å, 4 Ge at 2.94 Å and 2 Sc at 3.17 Å", "Ge2": "4 Mn (1 at 2.34, 1 at 2.50 and 2 at 2.51 Å), 2 Ge at 2.94 Å and 2 Sc at 3.09 and 3.34 Å"}, "lowest_mixture_of_other_formulas": [{"formula": "Mn5Ge3", "space_group": "P6_3/mcm", "share_of_atoms": 0.436, "formation_energy_eV_per_atom": -0.193, "structure_is_from": "the Materials Project"}, {"formula": "ScMnGe2", "space_group": "Pbam", "share_of_atoms": 0.364, "formation_energy_eV_per_atom": -0.553, "structure_is_from": "the Materials Project"}, {"formula": "Ge", "share_of_atoms": 0.2}], "energy_above_that_mixture_meV_per_atom": 219}, "structure": {"cell": {"a": 6.341, "c": 8.835}, "sites": [["Sc", "2a", 0, 0, 0], ["Mn", "8i", 0.1648, 0.1648, 0.4235], ["Ge", "4c", 0, 0.5, 0], ["Ge", "8i", 0.1873, 0.1873, 0.7059]], "relaxed_in": "r²SCAN", "before_relaxation": {"source": "a calculated one from the Alexandria database", "space_group": "I-42m", "cell": {"a": 6.293, "c": 8.798}, "sites": [["Sc", "2a", 0, 0, 0], ["Mn", "8i", 0.1646, 0.1646, 0.4267], ["Ge", "4c", 0, 0.5, 0], ["Ge", "8i", 0.1806, 0.1806, 0.7129]]}}, "notes_on_the_results": {"notes": ["In its magnetic order, a distortion shifts atoms by up to 0.04 Å, which is averaged out in the structure that is given."]}, "run_times": {"relaxation_and_ground_state": ["The learned potential PET-OMat, first guess at the structure, which DFT may not use (11 atoms): 14 s on 4 vCPUs (Intel Xeon).", "r²SCAN single point, 4 runs (11 atoms, spin-polarised): from 61 s (75 k-points) to 2.2 min (192 k-points, light settings) on 4 vCPUs (Intel Xeon), summing to 6.8 min.", "r²SCAN relaxation, 5 runs (spin-polarised): from 24 s (22 atoms, 108 k-points, 8 steps) to 46 s (11 atoms, 6×6×6 k-mesh, 8 steps) on 16 vCPUs, summing to 2.8 min.", "r²SCAN single point, 6 runs (11 atoms): from 15 s (192 k-points, light settings) to 42 s (192 k-points, spin-polarised, light settings) on 4 vCPUs (Intel Xeon), summing to 3.2 min.", "r²SCAN single point, 21 runs (spin-polarised): from 9 s (22 atoms, 96 k-points, light settings) to 53 s (22 atoms, 256 k-points) on 16 vCPUs, summing to 8.0 min.", "r²SCAN single point with band energies (22 atoms, 256 k-points, bands at 108 k-points, spin-polarised): 3.1 min on 16 vCPUs (Intel Xeon).", "Together these used 4.4 vCPU-hours."]}}